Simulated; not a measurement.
{"series": "Lu on Zn in InGaZnO₄", "what_changes": "the dopant's concentration, and with it the shape of its ordered array", "about": "These values are gathered from the members' own records, and the series may have further members that aren't given here. A pair of members is compared in the methods that have both. The methods disagree on it if two put it in opposite orders, each by more than any stated margin, and it's otherwise too close to tell if one is within that margin. Signs are counted likewise. A percentage is null where the mean size is within the margin. Agreement between methods doesn't show that they're right.", "quantities": [{"quantity": "free electrons for each dopant, with holes negative", "methods_and_checks": ["Plane-wave PAW calculations in VASP 6.6.1 (our patched build) of ordered supercells with the undoped lattice, on r²SCAN's structures (with rVV10 in a layered host), with no spin–orbit coupling. Our own script unfolds their bands onto the host's."], "members": [{"member": "6.25% of the Zn sites (7.7×10²⁰ cm⁻³)", "r²SCAN": 1.0, "TASK": 1.0, "LAK": 1.0}, {"member": "11.1% of the Zn sites (1.4×10²¹ cm⁻³)", "HSE06": 1.0, "r²SCAN": 1.0, "TASK": 1.0, "LAK": 1.0}, {"member": "25% of the Zn sites (3.1×10²¹ cm⁻³)", "note": "In HSE06, r²SCAN and LAK a band edge isn't well defined.", "HSE06": 1.0, "r²SCAN": 1.0, "TASK": 1.0, "LAK": 1.0}], "agreement": {"margin": 0.15, "all methods": {"on_each_member's_sign": {"agree": 3, "disagree": 0}, "on_each_pair's_order": {"agree": 0, "disagree": 0, "too_close_to_tell": 3}}, "TASK against r²SCAN": {"on_each_member's_sign": {"agree": 3, "disagree": 0}, "on_each_pair's_order": {"agree": 0, "disagree": 0, "too_close_to_tell": 3}, "mean_difference": 0.0, "mean_absolute_difference_as_percent_of_the_mean_size": 0.0, "mean_absolute_difference_in_changes_between_members_as_percent_of_their_mean_size": null}, "LAK against r²SCAN": {"on_each_member's_sign": {"agree": 3, "disagree": 0}, "on_each_pair's_order": {"agree": 0, "disagree": 0, "too_close_to_tell": 3}, "mean_difference": 0.0, "mean_absolute_difference_as_percent_of_the_mean_size": 0.0, "mean_absolute_difference_in_changes_between_members_as_percent_of_their_mean_size": null}, "HSE06 against r²SCAN": {"on_each_member's_sign": {"agree": 2, "disagree": 0}, "on_each_pair's_order": {"agree": 0, "disagree": 0, "too_close_to_tell": 1}, "mean_difference": 0.0, "mean_absolute_difference_as_percent_of_the_mean_size": 0.0, "mean_absolute_difference_in_changes_between_members_as_percent_of_their_mean_size": null}}}, {"quantity": "the change in the gap between the host's band edges, at the undoped lattice, in eV", "methods_and_checks": ["Plane-wave PAW calculations in VASP 6.6.1 (our patched build) of ordered supercells with the undoped lattice, on r²SCAN's structures (with rVV10 in a layered host), with no spin–orbit coupling. Our own script unfolds their bands onto the host's. None of these functionals has the carriers' dynamical screening, which narrows a real doped crystal's gap, and only the hybrid has part of their exchange. The gap's narrowing by carriers missed our check: for Si in β-Ga₂O₃ and Zn in GaAs, HSE06 gave only about 12% of that inferred from measurements, and the meta-GGAs about 5%. For 11 isovalent dopants in tetrahedral hosts and In₂O₃, HSE06's change of gap, with the lattice free, always had the measured sign, and a median error of 0.02 eV, or 18% (15 to 34% in the meta-GGAs). It missed our check on the differences between one host's dopants. The array's shape matters. For 147 dopants in two shapes of cell, scaled to one concentration, r²SCAN's change of gap differed by a median of 0.012 eV (28% of it), and for one in ten by over 0.04 eV, or more than its own size. The edges are the host's own, at 0.33 of the way from Γ to Z and at Γ, and each is the mean of any states that the dopant splits, at one k-point of the cell. Its own states, a split-off one or another valley may lie further into the gap."], "members": [{"member": "6.25% of the Zn sites (7.7×10²⁰ cm⁻³)", "r²SCAN": 0.071, "TASK": 0.048, "LAK": 0.079}, {"member": "11.1% of the Zn sites (1.4×10²¹ cm⁻³)", "HSE06": 0.019, "r²SCAN": 0.165, "TASK": 0.14, "LAK": 0.18}, {"member": "25% of the Zn sites (3.1×10²¹ cm⁻³)", "note": "In HSE06, r²SCAN and LAK a band edge isn't well defined.", "TASK": 0.408}], "agreement": {"margin": 0.01, "all methods": {"on_each_member's_sign": {"agree": 2, "disagree": 0}, "on_each_pair's_order": {"agree": 1, "disagree": 0}}, "r²SCAN against TASK": {"on_each_member's_sign": {"agree": 2, "disagree": 0}, "on_each_pair's_order": {"agree": 1, "disagree": 0}, "mean_difference": 0.024, "mean_absolute_difference_as_percent_of_the_mean_size": 25.5, "mean_absolute_difference_in_changes_between_members_as_percent_of_their_mean_size": 2.2}, "LAK against TASK": {"on_each_member's_sign": {"agree": 2, "disagree": 0}, "on_each_pair's_order": {"agree": 1, "disagree": 0}, "mean_difference": 0.0355, "mean_absolute_difference_as_percent_of_the_mean_size": 37.8, "mean_absolute_difference_in_changes_between_members_as_percent_of_their_mean_size": 9.8}}}, {"quantity": "the change in the gap once the lattice is free, in eV", "methods_and_checks": ["Plane-wave PAW calculations in VASP 6.6.1 (our patched build) of ordered supercells with the undoped lattice, on r²SCAN's structures (with rVV10 in a layered host), with no spin–orbit coupling. Our own script unfolds their bands onto the host's. None of these functionals has the carriers' dynamical screening, which narrows a real doped crystal's gap, and only the hybrid has part of their exchange. The gap's narrowing by carriers missed our check: for Si in β-Ga₂O₃ and Zn in GaAs, HSE06 gave only about 12% of that inferred from measurements, and the meta-GGAs about 5%. For 11 isovalent dopants in tetrahedral hosts and In₂O₃, HSE06's change of gap, with the lattice free, always had the measured sign, and a median error of 0.02 eV, or 18% (15 to 34% in the meta-GGAs). It missed our check on the differences between one host's dopants. The array's shape matters. For 147 dopants in two shapes of cell, scaled to one concentration, r²SCAN's change of gap differed by a median of 0.012 eV (28% of it), and for one in ten by over 0.04 eV, or more than its own size. The edges are the host's own, at 0.33 of the way from Γ to Z and at Γ, and each is the mean of any states that the dopant splits, at one k-point of the cell. Its own states, a split-off one or another valley may lie further into the gap. To that is added the undoped host's change of gap, in r²SCAN, under the strain that would free the doped cell."], "members": [{"member": "6.25% of the Zn sites (7.7×10²⁰ cm⁻³)", "r²SCAN": 0.034, "TASK": 0.01, "LAK": 0.041}, {"member": "11.1% of the Zn sites (1.4×10²¹ cm⁻³)", "HSE06": -0.048, "r²SCAN": 0.098, "TASK": 0.073, "LAK": 0.112}, {"member": "25% of the Zn sites (3.1×10²¹ cm⁻³)", "note": "In HSE06, r²SCAN and LAK a band edge isn't well defined.", "TASK": 0.255}], "agreement": {"margin": 0.01, "all methods": {"on_each_member's_sign": {"agree": 0, "disagree": 1, "too_close_to_tell": 1}, "on_each_pair's_order": {"agree": 1, "disagree": 0}}, "r²SCAN against TASK": {"on_each_member's_sign": {"agree": 1, "disagree": 0, "too_close_to_tell": 1}, "on_each_pair's_order": {"agree": 1, "disagree": 0}, "mean_difference": 0.0245, "mean_absolute_difference_as_percent_of_the_mean_size": 59.0, "mean_absolute_difference_in_changes_between_members_as_percent_of_their_mean_size": 1.6}, "LAK against TASK": {"on_each_member's_sign": {"agree": 1, "disagree": 0, "too_close_to_tell": 1}, "on_each_pair's_order": {"agree": 1, "disagree": 0}, "mean_difference": 0.035, "mean_absolute_difference_as_percent_of_the_mean_size": 84.3, "mean_absolute_difference_in_changes_between_members_as_percent_of_their_mean_size": 12.7}}}, {"quantity": "the Fermi level's depth into the conduction band, in eV", "methods_and_checks": ["Plane-wave PAW calculations in VASP 6.6.1 (our patched build) of ordered supercells with the undoped lattice, on r²SCAN's structures (with rVV10 in a layered host), with no spin–orbit coupling. Our own script unfolds their bands onto the host's. The rise of the absorption edge, or of the Fermi level over the valence edge, missed our check: for 10 donors in oxides and GaN, HSE06's was always above the measured one, by a median of 0.24 eV, or 82%, and the meta-GGAs' by 0.23 to 0.29 eV. It had the right order in 39 of the 41 pairs of one lab's samples that differ by over 0.05 eV. Between two shapes of cell, for 120 donors and acceptors in r²SCAN, the dopant's effect on the Fermi level differed by a median of 0.006 eV (2% of its depth), and for one in ten by over 0.04 eV (9%). Its effect on the mass differed by under 4% of the mass for nine in ten."], "members": [{"member": "6.25% of the Zn sites (7.7×10²⁰ cm⁻³)", "r²SCAN": 0.988, "TASK": 0.911, "LAK": 0.959}, {"member": "11.1% of the Zn sites (1.4×10²¹ cm⁻³)", "HSE06": 1.354, "r²SCAN": 1.319, "TASK": 1.24, "LAK": 1.29}, {"member": "25% of the Zn sites (3.1×10²¹ cm⁻³)", "note": "In HSE06, r²SCAN and LAK a band edge isn't well defined.", "HSE06": 2.074, "r²SCAN": 1.948, "TASK": 1.89, "LAK": 1.917}], "agreement": {"margin": 0.03, "all methods": {"on_each_member's_sign": {"agree": 3, "disagree": 0}, "on_each_pair's_order": {"agree": 3, "disagree": 0}}, "TASK against r²SCAN": {"on_each_member's_sign": {"agree": 3, "disagree": 0}, "on_each_pair's_order": {"agree": 3, "disagree": 0}, "mean_difference": -0.0713, "mean_absolute_difference_as_percent_of_the_mean_size": 5.0, "mean_absolute_difference_in_changes_between_members_as_percent_of_their_mean_size": 2.2}, "LAK against r²SCAN": {"on_each_member's_sign": {"agree": 3, "disagree": 0}, "on_each_pair's_order": {"agree": 3, "disagree": 0}, "mean_difference": -0.0297, "mean_absolute_difference_as_percent_of_the_mean_size": 2.1, "mean_absolute_difference_in_changes_between_members_as_percent_of_their_mean_size": 0.2}, "HSE06 against r²SCAN": {"on_each_member's_sign": {"agree": 2, "disagree": 0}, "on_each_pair's_order": {"agree": 1, "disagree": 0}, "mean_difference": 0.0805, "mean_absolute_difference_as_percent_of_the_mean_size": 4.9, "mean_absolute_difference_in_changes_between_members_as_percent_of_their_mean_size": 14.5}}}, {"quantity": "the electrons' optical mass, in free electron masses", "methods_and_checks": ["Plane-wave PAW calculations in VASP 6.6.1 (our patched build) of ordered supercells with the undoped lattice, on r²SCAN's structures (with rVV10 in a layered host), with no spin–orbit coupling. Our own script unfolds their bands onto the host's. The masses missed our check against measured plasma energies: for 10 pairs of host and dopant, HSE06's median error was 32%, and the meta-GGAs' 19 to 34%. In HSE06, Mo in In₂O₃ got no mass, and counts as a miss. P in Ge was within 1%, Sn in In₂O₃ about 10% too light, C in GaAs 45% too heavy, and Nb in SrTiO₃ 65% too light. Two labs' masses for Al in ZnO themselves differ by a factor of 1.8. Between two shapes of cell, for 120 donors and acceptors in r²SCAN, the dopant's effect on the Fermi level differed by a median of 0.006 eV (2% of its depth), and for one in ten by over 0.04 eV (9%). Its effect on the mass differed by under 4% of the mass for nine in ten."], "members": [{"member": "6.25% of the Zn sites (7.7×10²⁰ cm⁻³)", "r²SCAN": 0.393, "TASK": 0.402, "LAK": 0.396}, {"member": "11.1% of the Zn sites (1.4×10²¹ cm⁻³)", "HSE06": 0.443, "r²SCAN": 0.466, "TASK": 0.474, "LAK": 0.466}, {"member": "25% of the Zn sites (3.1×10²¹ cm⁻³)", "note": "In HSE06, r²SCAN and LAK a band edge isn't well defined.", "HSE06": 0.608, "r²SCAN": 0.653, "TASK": 0.647, "LAK": 0.641}], "agreement": {"margin": 0.05, "all methods": {"on_each_member's_sign": {"agree": 3, "disagree": 0}, "on_each_pair's_order": {"agree": 3, "disagree": 0}}, "TASK against r²SCAN": {"on_each_member's_sign": {"agree": 3, "disagree": 0}, "on_each_pair's_order": {"agree": 3, "disagree": 0}, "mean_difference": 0.00367, "mean_absolute_difference_as_percent_of_the_mean_size": 1.5, "mean_absolute_difference_in_changes_between_members_as_percent_of_their_mean_size": 5.8}, "LAK against r²SCAN": {"on_each_member's_sign": {"agree": 3, "disagree": 0}, "on_each_pair's_order": {"agree": 3, "disagree": 0}, "mean_difference": -0.003, "mean_absolute_difference_as_percent_of_the_mean_size": 1.0, "mean_absolute_difference_in_changes_between_members_as_percent_of_their_mean_size": 5.8}, "HSE06 against r²SCAN": {"on_each_member's_sign": {"agree": 2, "disagree": 0}, "on_each_pair's_order": {"agree": 1, "disagree": 0}, "mean_difference": -0.034, "mean_absolute_difference_as_percent_of_the_mean_size": 6.1, "mean_absolute_difference_in_changes_between_members_as_percent_of_their_mean_size": 11.8}}}, {"quantity": "the electrons' optical mass over that of the undoped host's rigid bands with as many, less one, in %", "methods_and_checks": ["Plane-wave PAW calculations in VASP 6.6.1 (our patched build) of ordered supercells with the undoped lattice, on r²SCAN's structures (with rVV10 in a layered host), with no spin–orbit coupling. Our own script unfolds their bands onto the host's. Between two shapes of cell, for 120 donors and acceptors in r²SCAN, the dopant's effect on the Fermi level differed by a median of 0.006 eV (2% of its depth), and for one in ten by over 0.04 eV (9%). Its effect on the mass differed by under 4% of the mass for nine in ten."], "members": [{"member": "6.25% of the Zn sites (7.7×10²⁰ cm⁻³)", "r²SCAN": 1.0, "TASK": 0.0, "LAK": 1.0}, {"member": "11.1% of the Zn sites (1.4×10²¹ cm⁻³)", "HSE06": -2.0, "r²SCAN": 0.0, "TASK": 0.0, "LAK": 0.0}, {"member": "25% of the Zn sites (3.1×10²¹ cm⁻³)", "note": "In HSE06, r²SCAN and LAK a band edge isn't well defined.", "HSE06": -4.0, "r²SCAN": 0.0, "TASK": -1.0, "LAK": 0.0}], "agreement": {"margin": 8.0, "all methods": {"on_each_member's_sign": {"agree": 0, "disagree": 0, "too_close_to_tell": 3}, "on_each_pair's_order": {"agree": 0, "disagree": 0, "too_close_to_tell": 3}}, "TASK against r²SCAN": {"on_each_member's_sign": {"agree": 0, "disagree": 0, "too_close_to_tell": 3}, "on_each_pair's_order": {"agree": 0, "disagree": 0, "too_close_to_tell": 3}, "mean_difference": -0.667, "mean_absolute_difference_as_percent_of_the_mean_size": null, "mean_absolute_difference_in_changes_between_members_as_percent_of_their_mean_size": null}, "LAK against r²SCAN": {"on_each_member's_sign": {"agree": 0, "disagree": 0, "too_close_to_tell": 3}, "on_each_pair's_order": {"agree": 0, "disagree": 0, "too_close_to_tell": 3}, "mean_difference": 0.0, "mean_absolute_difference_as_percent_of_the_mean_size": null, "mean_absolute_difference_in_changes_between_members_as_percent_of_their_mean_size": null}, "HSE06 against r²SCAN": {"on_each_member's_sign": {"agree": 0, "disagree": 0, "too_close_to_tell": 2}, "on_each_pair's_order": {"agree": 0, "disagree": 0, "too_close_to_tell": 1}, "mean_difference": -3.0, "mean_absolute_difference_as_percent_of_the_mean_size": null, "mean_absolute_difference_in_changes_between_members_as_percent_of_their_mean_size": null}}}, {"quantity": "the rise of the vertical absorption edge with electrons, at the undoped lattice, in eV", "methods_and_checks": ["Plane-wave PAW calculations in VASP 6.6.1 (our patched build) of ordered supercells with the undoped lattice, on r²SCAN's structures (with rVV10 in a layered host), with no spin–orbit coupling. Our own script unfolds their bands onto the host's. None of these functionals has the carriers' dynamical screening, which narrows a real doped crystal's gap, and only the hybrid has part of their exchange. The rise of the absorption edge, or of the Fermi level over the valence edge, missed our check: for 10 donors in oxides and GaN, HSE06's was always above the measured one, by a median of 0.24 eV, or 82%, and the meta-GGAs' by 0.23 to 0.29 eV. It had the right order in 39 of the 41 pairs of one lab's samples that differ by over 0.05 eV."], "members": [{"member": "6.25% of the Zn sites (7.7×10²⁰ cm⁻³)", "r²SCAN": 1.06, "TASK": 0.962, "LAK": 1.04}, {"member": "11.1% of the Zn sites (1.4×10²¹ cm⁻³)", "HSE06": 1.381, "r²SCAN": 1.493, "TASK": 1.391, "LAK": 1.478}, {"member": "25% of the Zn sites (3.1×10²¹ cm⁻³)", "note": "In HSE06, r²SCAN and LAK a band edge isn't well defined.", "TASK": 2.3}], "agreement": {"margin": 0.03, "all methods": {"on_each_member's_sign": {"agree": 2, "disagree": 0}, "on_each_pair's_order": {"agree": 1, "disagree": 0}}, "r²SCAN against TASK": {"on_each_member's_sign": {"agree": 2, "disagree": 0}, "on_each_pair's_order": {"agree": 1, "disagree": 0}, "mean_difference": 0.1, "mean_absolute_difference_as_percent_of_the_mean_size": 8.5, "mean_absolute_difference_in_changes_between_members_as_percent_of_their_mean_size": 0.9}, "LAK against TASK": {"on_each_member's_sign": {"agree": 2, "disagree": 0}, "on_each_pair's_order": {"agree": 1, "disagree": 0}, "mean_difference": 0.0825, "mean_absolute_difference_as_percent_of_the_mean_size": 7.0, "mean_absolute_difference_in_changes_between_members_as_percent_of_their_mean_size": 2.1}}}, {"quantity": "the lattice's mean linear strain over the dopants' density, in Å³", "methods_and_checks": ["r²SCAN in VASP 6.6.1 (our patched build): the stress of an ordered supercell, relaxed at the undoped lattice, over the host's stiffness. Against measured lattices, for 17 dopants in Si, Ge, diamond, GaAs, GaSb and two oxides, the median error in the strain over the dopants' density was 0.25 Å³, or 9%, with every sign right, which passed our check. In those oxides, Nb's in SrTiO₃ was 1% too large, and Sn's in In₂O₃ 37% too small. It has no layered host."], "members": [{"member": "6.25% of the Zn sites (7.7×10²⁰ cm⁻³)", "r²SCAN": 3.83}, {"member": "11.1% of the Zn sites (1.4×10²¹ cm⁻³)", "r²SCAN": 3.86}, {"member": "25% of the Zn sites (3.1×10²¹ cm⁻³)", "note": "In HSE06, r²SCAN and LAK a band edge isn't well defined.", "r²SCAN": 3.94}]}]}